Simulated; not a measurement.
{"formula": "CaPbCr2O8", "space_group": "P-3m1", "property": "electric field gradients and quadrupole couplings", "method": {"name": "r²SCAN", "program": "dft", "known_error": "In our tests on 74 crystals, 83 quadrupole couplings of various elements lay typically 10% from the measured ones, and within 25% four times in five, though small ones can be far off."}, "notes": ["The gradients are for atoms at rest. Vzz is the tensor's principal value of largest size. A coupling is the size of eQVzz/h, for the isotope's tabulated quadrupole moment Q (Stone, IAEA, INDC(NDS)-0833, 2021). A site's number counts its element's sites in the structure's order.", "Spin–orbit coupling is left out, which can move the gradients at and beside Pb. In our tests it moved some heavy elements' by next to nothing, and Bi's in Bi₂Se₃ by over half.", "We haven't compared a gradient at Pb with measurement, so the known error doesn't cover it.", "The remaining notes are on the crystal's structure and ground state.", "In a chromate or an alkali metal's vanadate, the gap in r²SCAN can be too wide, as four were by 15 to 23% in our tests.", "With spin–orbit coupling a gap in r²SCAN is usually too narrow, so it needn't be nearer the real one than the gap without."], "values": {"sites": {"Ca": {"Vzz_1e21_V_per_m2": -3.17, "asymmetry": 0.0, "isotope": "43Ca", "quadrupole_coupling_size_MHz": 3.12, "highest_NQR_line_MHz": 0.669}, "Pb": {"Vzz_1e21_V_per_m2": -26.6, "asymmetry": 0.0}, "Cr": {"Vzz_1e21_V_per_m2": 0.98, "asymmetry": 0.0, "isotope": "53Cr", "quadrupole_coupling_size_MHz": 3.55, "highest_NQR_line_MHz": 1.78}, "O1": {"Vzz_1e21_V_per_m2": 1.86, "asymmetry": 0.0, "Vzz_axis": "along c (towards a neighbouring Cr)", "isotope": "17O", "quadrupole_coupling_size_MHz": 1.15, "highest_NQR_line_MHz": 0.345}, "O2": {"Vzz_1e21_V_per_m2": 3.36, "asymmetry": 0.2, "Vzz_axis": "towards a neighbouring Cr", "isotope": "17O", "quadrupole_coupling_size_MHz": 2.08, "highest_NQR_line_MHz": 0.619}}}, "structure": {"cell": {"a": 5.631, "c": 7.167}, "sites": [["Ca", "1a", 0, 0, 0], ["Pb", "1b", 0, 0, 0.5], ["Cr", "2d", "1/3", "2/3", 0.2973], ["O", "2d", "1/3", "2/3", 0.521], ["O", "6i", 0.1725, 0.8275, 0.2242]], "relaxed_in": "r²SCAN", "starting_structure": "a calculated one from the Alexandria database"}, "ground_state": {"method": "r²SCAN", "program": "dft", "energy_above_hull_meV_per_atom": 55, "magnetic_order": "none"}, "notes_on_the_results": {"notes": ["By Löwdin's projections, O1's p orbital along the axis of Vzz holds 1.49 electrons, and the two across it 1.58 each on average; O2's p orbital along the axis of Vzz holds 1.52 electrons, and the two across it 1.64 each on average. These counts move charge from anions to cations, so they compare only between sites with like neighbours, and to about 0.03 electron. In our tests an imbalance of under 0.2 electron followed the gradient poorly."]}, "run_times": {"this_property": ["r²SCAN single point with electric field gradients (12 atoms, 243 k-points): 20 s on 4 vCPUs (Intel Xeon).", "r²SCAN single point (12 atoms, 243 k-points): 22 s on 4 vCPUs (Intel Xeon).", "Together these used 2.8 vCPU-minutes."]}}